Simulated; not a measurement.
{"series": "The 180° wall on (100), in PbTiO₃, a bulk crystal with a and b held at SrTiO₃'s measured lattice constant (doi:10.1007/s002690000103) and c relaxed, as in an epitaxial film, with a defect at (0, 0.5, 0.5) of the non-polar parent's cell, in a supercell of 180 sites", "what_changes": "the defect", "about": "These values are gathered from the members' own records, and the series may have further members that aren't given here. A pair of members is compared in the methods that have both. The methods disagree on it if two put it in opposite orders, each by more than any stated margin, and it's otherwise too close to tell if one is within that margin. Signs are counted likewise. A percentage is null where the mean size is within the margin. Agreement between methods doesn't show that they're right.", "quantities": [{"quantity": "the defect's binding energy to the wall, in eV", "methods_and_checks": ["Plane-wave PAW DFT at 0 K in the DFT code. The structures are r²SCAN+rVV10's, and the other methods are single points on those. No measured binding energy was found. In cells of 1.5 to 2.25 times the area, those of 54 cases in wurtzites changed on average by 7% of their mean size (one more took another form), three in PbTiO₃ by 27% and nine in HfO₂ by 23%."], "members": [{"member": "F in place of O, with a charge of +1", "r²SCAN+rVV10": 0.087, "r²SCAN": 0.087, "PBEsol": 0.077, "LDA": 0.081, "HSE06": 0.101}, {"member": "N in place of O, with a charge of −1", "r²SCAN+rVV10": 0.036, "r²SCAN": 0.037, "PBEsol": 0.039, "LDA": 0.047, "HSE06": 0.042}, {"member": "a proton bound to O, with a charge of +1", "r²SCAN+rVV10": 0.205, "r²SCAN": 0.204, "PBEsol": 0.193, "LDA": 0.168, "HSE06": 0.219}, {"member": "a vacancy of O, with a charge of +2", "r²SCAN+rVV10": 0.296, "r²SCAN": 0.303, "PBEsol": 0.28, "LDA": 0.328, "HSE06": 0.341}], "agreement": {"margin": 0.02, "all methods": {"on_each_member's_sign": {"agree": 4, "disagree": 0}, "on_each_pair's_order": {"agree": 6, "disagree": 0}}, "r²SCAN against r²SCAN+rVV10": {"on_each_member's_sign": {"agree": 4, "disagree": 0}, "on_each_pair's_order": {"agree": 6, "disagree": 0}, "mean_difference": 0.00175, "mean_absolute_difference_as_percent_of_the_mean_size": 1.4, "mean_absolute_difference_in_changes_between_members_as_percent_of_their_mean_size": 2.8}, "PBEsol against r²SCAN+rVV10": {"on_each_member's_sign": {"agree": 4, "disagree": 0}, "on_each_pair's_order": {"agree": 6, "disagree": 0}, "mean_difference": -0.00875, "mean_absolute_difference_as_percent_of_the_mean_size": 6.6, "mean_absolute_difference_in_changes_between_members_as_percent_of_their_mean_size": 6.6}, "LDA against r²SCAN+rVV10": {"on_each_member's_sign": {"agree": 4, "disagree": 0}, "on_each_pair's_order": {"agree": 6, "disagree": 0}, "mean_difference": 0.0, "mean_absolute_difference_as_percent_of_the_mean_size": 13.8, "mean_absolute_difference_in_changes_between_members_as_percent_of_their_mean_size": 24.9}, "HSE06 against r²SCAN+rVV10": {"on_each_member's_sign": {"agree": 4, "disagree": 0}, "on_each_pair's_order": {"agree": 6, "disagree": 0}, "mean_difference": 0.0198, "mean_absolute_difference_as_percent_of_the_mean_size": 12.7, "mean_absolute_difference_in_changes_between_members_as_percent_of_their_mean_size": 13.0}}}, {"quantity": "the barrier of the step through the defect, as the mean of its two directions, less the clean wall's, in eV", "methods_and_checks": ["Plane-wave PAW DFT at 0 K in the DFT code. The structures are r²SCAN+rVV10's, and the other methods are single points on those. These barriers are for a periodic cell, and none has been checked against a measurement. In AlN eight defects' effects on one changed by 100% of their mean size, on average, in a cell of twice the area. The wall was held flat, so that all the rows of atoms in one plane reverse together. A wall that moves row by row meets lower barriers."], "members": [{"member": "F in place of O, with a charge of +1", "r²SCAN+rVV10": 0.011, "r²SCAN": 0.012, "PBEsol": 0.007, "LDA": 0.009, "HSE06": 0.022}, {"member": "N in place of O, with a charge of −1", "r²SCAN+rVV10": -0.034, "r²SCAN": -0.035, "PBEsol": -0.029, "LDA": -0.029, "HSE06": -0.04}, {"member": "a proton bound to O, with a charge of +1", "r²SCAN+rVV10": 0.02, "r²SCAN": 0.02, "PBEsol": 0.009, "LDA": 0.003, "HSE06": 0.023}, {"member": "a vacancy of O, with a charge of +2", "r²SCAN+rVV10": 0.005, "r²SCAN": 0.007, "PBEsol": 0.0, "LDA": 0.004, "HSE06": 0.026}], "agreement": {"margin": 0.02, "all methods": {"on_each_member's_sign": {"agree": 1, "disagree": 0, "too_close_to_tell": 3}, "on_each_pair's_order": {"agree": 3, "disagree": 0, "too_close_to_tell": 3}}, "r²SCAN against r²SCAN+rVV10": {"on_each_member's_sign": {"agree": 1, "disagree": 0, "too_close_to_tell": 3}, "on_each_pair's_order": {"agree": 3, "disagree": 0, "too_close_to_tell": 3}, "mean_difference": 0.0005, "mean_absolute_difference_as_percent_of_the_mean_size": null, "mean_absolute_difference_in_changes_between_members_as_percent_of_their_mean_size": 6.0}, "PBEsol against r²SCAN+rVV10": {"on_each_member's_sign": {"agree": 1, "disagree": 0, "too_close_to_tell": 3}, "on_each_pair's_order": {"agree": 3, "disagree": 0, "too_close_to_tell": 3}, "mean_difference": -0.00375, "mean_absolute_difference_as_percent_of_the_mean_size": null, "mean_absolute_difference_in_changes_between_members_as_percent_of_their_mean_size": 29.2}, "LDA against r²SCAN+rVV10": {"on_each_member's_sign": {"agree": 1, "disagree": 0, "too_close_to_tell": 3}, "on_each_pair's_order": {"agree": 3, "disagree": 0, "too_close_to_tell": 3}, "mean_difference": -0.00375, "mean_absolute_difference_as_percent_of_the_mean_size": null, "mean_absolute_difference_in_changes_between_members_as_percent_of_their_mean_size": 39.9}, "HSE06 against r²SCAN+rVV10": {"on_each_member's_sign": {"agree": 1, "disagree": 0, "too_close_to_tell": 3}, "on_each_pair's_order": {"agree": 3, "disagree": 0, "too_close_to_tell": 3}, "mean_difference": 0.00725, "mean_absolute_difference_as_percent_of_the_mean_size": null, "mean_absolute_difference_in_changes_between_members_as_percent_of_their_mean_size": 53.0}}}, {"quantity": "the highest climb to pass the defect, in the harder direction, less the clean wall's barrier, in eV", "methods_and_checks": ["Plane-wave PAW DFT at 0 K in the DFT code. The structures are r²SCAN+rVV10's, and the other methods are single points on those. These barriers are for a periodic cell, and none has been checked against a measurement. In AlN eight defects' effects on one changed by 100% of their mean size, on average, in a cell of twice the area. The wall was held flat, so that all the rows of atoms in one plane reverse together. A wall that moves row by row meets lower barriers."], "members": [{"member": "F in place of O, with a charge of +1", "r²SCAN+rVV10": 0.087, "r²SCAN": 0.088, "PBEsol": 0.077, "LDA": 0.081, "HSE06": 0.102}, {"member": "N in place of O, with a charge of −1", "r²SCAN+rVV10": 0.037, "r²SCAN": 0.037, "PBEsol": 0.04, "LDA": 0.048, "HSE06": 0.042}, {"member": "a proton bound to O, with a charge of +1", "r²SCAN+rVV10": 0.207, "r²SCAN": 0.205, "PBEsol": 0.202, "LDA": 0.2, "HSE06": 0.226}, {"member": "a vacancy of O, with a charge of +2", "r²SCAN+rVV10": 0.297, "r²SCAN": 0.304, "PBEsol": 0.281, "LDA": 0.329, "HSE06": 0.343}], "agreement": {"margin": 0.02, "all methods": {"on_each_member's_sign": {"agree": 4, "disagree": 0}, "on_each_pair's_order": {"agree": 6, "disagree": 0}}, "r²SCAN against r²SCAN+rVV10": {"on_each_member's_sign": {"agree": 4, "disagree": 0}, "on_each_pair's_order": {"agree": 6, "disagree": 0}, "mean_difference": 0.0015, "mean_absolute_difference_as_percent_of_the_mean_size": 1.6, "mean_absolute_difference_in_changes_between_members_as_percent_of_their_mean_size": 3.1}, "PBEsol against r²SCAN+rVV10": {"on_each_member's_sign": {"agree": 4, "disagree": 0}, "on_each_pair's_order": {"agree": 6, "disagree": 0}, "mean_difference": -0.007, "mean_absolute_difference_as_percent_of_the_mean_size": 5.4, "mean_absolute_difference_in_changes_between_members_as_percent_of_their_mean_size": 6.9}, "LDA against r²SCAN+rVV10": {"on_each_member's_sign": {"agree": 4, "disagree": 0}, "on_each_pair's_order": {"agree": 6, "disagree": 0}, "mean_difference": 0.0075, "mean_absolute_difference_as_percent_of_the_mean_size": 8.9, "mean_absolute_difference_in_changes_between_members_as_percent_of_their_mean_size": 14.9}, "HSE06 against r²SCAN+rVV10": {"on_each_member's_sign": {"agree": 4, "disagree": 0}, "on_each_pair's_order": {"agree": 6, "disagree": 0}, "mean_difference": 0.0213, "mean_absolute_difference_as_percent_of_the_mean_size": 13.5, "mean_absolute_difference_in_changes_between_members_as_percent_of_their_mean_size": 14.1}}}]}